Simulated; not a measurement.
{"formula": "La8SnBi4Te3", "space_group": "R-3m", "property": "optical response and colour of a metal", "method": {"name": "r²SCAN+rVV10", "program": "dft", "known_error": "In our tests on 21 metals, its reflectance near 633 nm missed the measured one by 4 percentage points in the median, but by 19 to 28 in copper, TiN and AuAl₂, and in an earlier test by 38 in VN."}, "notes": ["The spectrum is that of independent particles, without local fields or spin–orbit coupling. The free electrons' damping isn't calculated, but taken as 0.1 eV. The transitions between bands are smeared by 0.1 eV, and their lifetimes, which would smooth peaks and dips, are left out.", "A reflectance is a flat surface's at normal incidence, and the colour is that of its mirror reflection in daylight. They and ε are means over polarisations. The film is free-standing and has that mean ε, and the sunlight is AM1.5G. The sphere is far smaller than the wavelength, and a value for a range is a mean over photon energy.", "r²SCAN+rVV10 misplaces the f levels of La, so the transitions from or to them are unreliable.", "The lowest plasmon is taken as the first energy at which ε₁ rises through zero with an ε₂ under 2, or under 5 if that zero is sharp. The strongest peak of energy loss can lie far higher. Over 8 eV ε₁ often grazes zero, so the plasmon can be many eV wide, and another zero could have counted. Its energy hasn't been tested against measurement."], "values": {"unscreened_plasma_energy_of_free_electrons_eV": 2.82, "polarisation_of_plasmon_and_onset": "none, as they are those of the mean ε", "lowest_plasmon_eV": 11.19, "interband_onset_eV": null, "reflectance_percent": {"450 nm": 36, "550 nm": 35, "633 nm": 35, "650 nm": 34}, "permittivity_at_633_nm": {"ε1": 9.7, "ε2": 8.5}, "interband_ε2": {"0.5 eV": 4.1, "0.75 eV": 2.8, "1 eV": 7.5, "1.25 eV": 6.7, "1.5 eV": 6.8, "2 eV": 8.7, "3 eV": 11, "5 eV": 9.2}, "colour_CIELAB": {"L*": 66, "a*": 1, "b*": -1, "C*": 1}, "sunlight_absorbed_by_an_opaque_piece_percent": 65, "daylight_through_a_10_nm_film_percent": 41, "width_of_hyperbolic_range_eV": 0.0, "absorption_of_a_small_sphere_in_water_um2_per_um3": {"400 to 700 nm": 11, "700 to 1350 nm": 6.1}, "mean_interband_ε2_from_800_to_2500_nm": 5.5}, "structure": {"cell": {"a": 9.286, "c": 22.716}, "sites": [["La", "6c", 0, 0, 0.2486], ["La", "18h", 0.164, 0.836, 0.0829], ["Sn", "3a", 0, 0, 0], ["Bi", "3b", 0, 0, 0.5], ["Bi", "9d", 0.5, 0, 0.5], ["Te", "9e", 0.5, 0, 0]], "relaxed_in": "r²SCAN+rVV10", "starting_structure": "a calculated one from the Alexandria database"}, "ground_state": {"method": "r²SCAN+rVV10", "program": "dft", "energy_above_hull_meV_per_atom": 7, "magnetic_order": "none"}, "notes_on_the_results": {"notes": ["The mean ε₁ first rises through zero at 0.74 eV, but with an ε₂ of 4.6 that is too damped to count as a plasmon. With such a loss a zero counts only if its width is under a fifth of its energy, and this one's width is 0.16 eV, which depends on the assumed damping. The lowest zero that is sharp, or has little loss, is the plasmon at 11.19 eV.", "Up to 8 eV, the mean ε₂ of the transitions between bands has a local peak of 11 at 3.1 eV. It is already over 1 at 0.3 eV, the lowest energy that is looked at, so no onset is given. A clear window, in which it stays under 1 just above the plasmon, is looked for only where the plasmon lies under 5 eV.", "At 633 nm, depending on the polarisation, it reflects 35% across c and 33% along c, a contrast of 2 points.", "Between 0.5 and 5 eV, a small sphere of it in water absorbs with its most prominent peak at 0.69 eV, where its cross-section for each volume is 16 μm² per μm³ and ε is −3.1 + 4.5i for the polarisation that absorbs most. By 5 eV that cross-section has risen further, to 52. The sphere's plasmon needs ε₁ near −3.5 and a small ε₂.", "From 5.13 eV to 5.24 eV, ε₁ is negative for one polarisation and positive for another. But to count as hyperbolic it has to be larger in size than ε₂ in both, and no such range is 0.05 eV wide. Within that stretch it comes nearest at 5.20 eV, where ε is 0.08 + 8.6i across c and −0.61 + 8.6i along c."]}, "run_times": {"this_property": ["r²SCAN+rVV10 single point with independent-particle optics (16 atoms, 5×5×5 k-mesh, 352 bands, k·p interpolation between the k-points): 1.8 min on 16 vCPUs (AMD EPYC)."]}}